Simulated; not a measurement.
{"film": "amorphous Si₂N₂O", "guest": "Ge", "method": "Plane-wave PAW DFT in our DFT code, at Γ, in fixed periodic cells with one added atom of the guest. Many starts were proposed by a learned potential, and r²SCAN found every structure here, with a cutoff of 330 eV, coarse grids and a held total spin. Energies are single points at those structures, with a free spin and the program's search for lower electronic states, in r²SCAN, r²SCAN+rVV10 and PBEsol at 570 eV, and in HSE06 and DD-PBE0 at 510 eV. (The cutoffs are smooth, and the program's warnings quote their upper ends, 10% higher.) Another method may prefer another site, spin or path than r²SCAN's. DD-PBE0 is PBE0 with 1/ε∞ of exact exchange, here 0.3. A full shell with a wide gap was tested for a magnetic state only in r²SCAN. There is no spin–orbit coupling, and no thermal or zero-point term. A cell's highest filled and lowest empty Kohn–Sham levels are given where they lie at the guest, shifted for its images, which can put them outside the gap.", "cells": "The film is modelled by 6 periodic cells, with no surface, which were chosen from 32 for a low energy, a wide gap and few dangling bonds. First the learned potential PET-MAD-S 1.6 quenched 1 from the melt at a median rate of about 60 K/ps, with springs to keep hot anions from pairing; learned NEP potentials quenched 5 from the melt at a median rate of about 4 K/ps and a chosen density, with springs against gas molecules, and the learned PET-MAD-S 1.6 annealed those. r²SCAN, in an earlier build of our DFT code, then aged each by keeping whichever of over 100 local disturbances lowered it, and r²SCAN+rVV10 relaxed it to zero stress. This record uses 3 of them.", "check_against_measurements": "We found no measured energy of solution or charge level to check these against. Ten ions' bonds in silica, two silicate glasses and As₂Se₃ were a mean of 3.7% from those in X-ray absorption, and mostly too long, which missed our mark of 3%. The measured ions have compensating charges nearby, which these lack, and six are in a glass of another composition.", "known_errors": "Cells scatter by a median 0.14 eV, and in 10 trials another seed's first search moved the stablest energy by a mean of 0.15 eV (each about 6% of a typical one), and at worst by 0.65 eV. In cells four times as large, 9 energies at charge +1 moved by a mean of 0.02 eV (about 1%), 16 at +2 by 0.10 eV (2%), and 10 at higher charges by 0.25 eV (5%), and at worst by 0.53 eV. About a tenth of charged sites have a potential that is centred away from the guest, and can be further off. VASP's r²SCAN, at the same structures, differed from 21 energies of solution by a mean of 0.04 eV (1.5%). A search twice as hard found a site over 0.1 eV lower for 16 of 81 charges, and ended that much higher for 3. Real films have rarer and deeper sites, and other defects, than a few small cells do, and their density may differ.", "film_alone": {"atoms_in_a_cell": {"N": 44, "O": 22, "Si": 44}, "density_g_per_cm3": 2.84, "r²SCAN_permittivity_at_Γ_as_a_median_of_three_cells": {"static": 6.3, "optical": 3.3}, "gap_at_Γ_eV": {"r²SCAN": 3.74, "r²SCAN+rVV10": 3.68, "PBEsol": 3.19, "HSE06": 4.68, "DD-PBE0": 5.89}, "flaws_summed_over_these_cells": {"O with 3 bonds": 1, "Si with 5 bonds": 1, "N with 4 bonds": 1, "N with 2 bonds": 1}}, "definitions": "An energy of solution is that of moving one atom from its own crystal (diamond-type Ge, relaxed in each semilocal method on a dense mesh), or from the vacuum, to the lowest site found in a cell. Any electrons go to or from the middle of that method's gap. A real contact sets another Fermi level, and each eV higher adds the charge × 1 eV, so a negative energy needn't mean that the metal dissolves. A charge is the whole cell's, and needn't be the guest's oxidation state. Its images are corrected by Kumagai and Oba's scheme. Charges from 0 to +3 were tried. A learned potential relaxed over 100 starts in a cell, in its voids and its bonds, and at each charge r²SCAN relaxed the lowest few and some others. In cell 1 r²SCAN also started from low sites found there for Sr. The guest replaces no atom, so a slow reaction with the film could end lower. A charge has values only if r²SCAN leaves no loose electron, hole or spin in the film in at least half of the cells, though the film's own bonds may take up or give a pair of electrons. A level under 0 or over the gap lies in a band. Two of the film's atoms count as bonded up to 0.33 Å over their covalent radii's sum, unless both are Si, Ge, B or P and they share two or more N, O or C neighbours. A bond is listed as broken or made only if their distance also changes by over 0.5 Å, and a metal's contacts with metals, Si or Ge aren't listed.", "stablest_charge_at_mid-gap": {"r²SCAN": "0", "r²SCAN+rVV10": "0", "PBEsol": "0", "HSE06": "0", "DD-PBE0": "0"}, "its_mean_energy_of_solution_eV": {"from_its_crystal": {"r²SCAN": 1.58, "r²SCAN+rVV10": 1.39, "PBEsol": 1.32}, "from_the_free_atom": {"r²SCAN": -2.3, "r²SCAN+rVV10": -2.66, "PBEsol": -2.83, "HSE06": -2.1, "DD-PBE0": -2.11}}, "references'_moments_μB": {"the_free_atom": 2.0}, "mean_charge_levels_over_the_valence_edge_eV": {"r²SCAN": {"+2/0": 1.0}, "r²SCAN+rVV10": {"+2/0": 1.0}, "PBEsol": {"+2/0": 0.87}, "HSE06": {"+2/0": 1.65}, "DD-PBE0": {"+2/0": 2.29}}, "methods_agree_on": {"the_stablest_charge": true, "the_sign_from_its_crystal": true, "the_sign_from_the_free_atom": true}, "by_charge": {"0": {"mean_from_its_crystal_eV": {"r²SCAN": 1.58, "r²SCAN+rVV10": 1.39, "PBEsol": 1.32}, "mean_from_the_free_atom_eV": {"r²SCAN": -2.3, "r²SCAN+rVV10": -2.66, "PBEsol": -2.83, "HSE06": -2.1, "DD-PBE0": -2.11}, "r²SCAN_lowest_sites": {"cell 1": {"from_its_crystal_eV": 2.21, "film's_bonds_changed": {"broken": {"Si–O": 1}}, "neighbours_Å": "O 1.83, O 2.23, Si 2.48", "guest's_Bader_charge_e": 0.92, "cell's_moment_μB": 0, "highest_filled_level": {"over_the_film's_valence_edge_eV": 1.34, "share_on_the_guest": 0.33}, "atoms_within_3.6_Å_of_the_guest_xyz": "O 1.10 0.54 1.36; O 0.61 1.89 -1.02; Si -2.19 0.84 0.80; N -2.44 -0.87 0.90; N -2.11 -0.80 -1.91; Si 0.58 1.64 2.40; Si 1.46 2.75 0.13; Si -2.65 -1.72 -0.61; O 1.32 -2.59 -1.47; N -1.43 -2.98 -0.54; N -2.99 1.44 -0.68; Si -2.53 0.81 -2.14; O -0.79 1.15 3.14; Si -0.35 2.72 -2.10; O -0.16 -2.89 1.97; N 0.53 3.15 1.55"}, "cell 2": {"from_its_crystal_eV": 1.11, "film's_bonds_changed": {"broken": {"Si–N": 1, "Si–O": 1}, "made": {"Si–Si": 1}}, "neighbours_Å": "O 1.81, N 1.90", "cell's_moment_μB": 0, "highest_filled_level": {"over_the_film's_valence_edge_eV": 0.33, "share_on_the_guest": 0.29}, "atoms_within_3.6_Å_of_the_guest_xyz": "O -0.23 -1.26 1.28; N 1.66 -0.68 -0.64; O 0.28 0.19 -2.55; Si 2.12 0.05 -2.14; Si 2.79 -1.34 0.45; O 2.52 -0.55 1.84; N -1.40 2.86 -0.51; O 1.86 2.63 0.52; N -3.01 0.38 -1.36; Si -0.64 -2.63 2.00; N 2.20 1.89 -2.03; N -0.01 2.75 2.22; N -3.06 -1.05 1.48"}, "cell 3": {"from_its_crystal_eV": 1.42, "film's_bonds_changed": {"broken": {"Si–N": 4, "Si–O": 2}, "made": {"Si–N": 3, "Si–O": 2}}, "neighbours_Å": "N 1.85, N 1.92, Si 2.25, Si 2.30", "guest's_Bader_charge_e": 0.55, "cell's_moment_μB": 0, "highest_filled_level": {"over_the_film's_valence_edge_eV": -0.15, "share_on_the_guest": 0.23}, "atoms_within_3.6_Å_of_the_guest_xyz": "N 1.78 0.25 -0.41; N -0.92 -1.68 0.16; Si -1.50 1.63 0.36; Si -0.14 0.29 2.28; O 0.75 -1.29 -2.14; N -1.79 0.74 1.81; Si 1.54 1.08 -1.95; Si 0.03 -2.54 1.31; N 0.45 -1.41 2.58; Si 2.72 0.96 0.87; O -0.53 2.91 0.67; Si -1.62 -2.31 -1.25; O 1.07 2.55 -1.41; Si 1.16 -2.65 -1.44; N 0.35 0.86 -3.16; N 1.31 -3.02 0.25; Si 0.94 3.24 0.03; N -1.82 -1.34 -2.64; N 2.16 2.62 1.08; O -2.76 2.24 -0.46"}}}, "+1": {"mean_from_its_crystal_eV": {"r²SCAN": 2.66, "r²SCAN+rVV10": 2.44, "PBEsol": 2.42}, "mean_from_the_free_atom_eV": {"r²SCAN": -1.22, "r²SCAN+rVV10": -1.62, "PBEsol": -1.73, "HSE06": -1.13, "DD-PBE0": -1.18}, "r²SCAN_lowest_sites": {"cell 1": {"from_its_crystal_eV": 2.96, "charge_correction_in_that_eV": 0.26, "film's_bonds_changed": {"broken": {"Si–O": 1}}, "neighbours_Å": "O 1.79, O 2.17, Si 2.80", "guest's_Bader_charge_e": 1.16, "cell's_moment_μB": 1.0, "guest's_Hirshfeld_moment_μB": 0.27, "highest_filled_level": {"over_the_film's_valence_edge_eV": 0.22, "share_on_the_guest": 0.24}, "lowest_empty_level": {"over_the_film's_valence_edge_eV": 1.76, "share_on_the_guest": 0.34}, "atoms_within_3.6_Å_of_the_guest_xyz": "O 0.93 0.55 1.43; O 0.49 1.91 -0.90; Si -2.49 0.86 0.96; N -2.53 -0.81 1.01; N -2.18 -0.75 -1.80; Si 0.46 1.66 2.50; O 1.22 -2.52 -1.34; Si 1.37 2.80 0.23; Si -2.75 -1.68 -0.52; N -1.52 -2.92 -0.42; N -3.02 1.50 -0.56; Si -2.61 0.85 -2.05; Si -0.45 2.77 -2.00; O -0.94 1.18 3.16; O -0.25 -2.84 2.07; N 2.87 2.05 0.42; Si -0.25 -3.14 -1.73; N 0.41 3.17 1.65"}, "cell 2": {"from_its_crystal_eV": 2.32, "charge_correction_in_that_eV": 0.26, "film's_bonds_changed": {"broken": {"Si–N": 1, "Si–O": 2}, "made": {"Si–Si": 1}}, "neighbours_Å": "O 1.79, N 1.84, O 1.87", "cell's_moment_μB": 1.0, "guest's_Hirshfeld_moment_μB": 0.53, "highest_filled_level": {"over_the_film's_valence_edge_eV": -0.47, "share_on_the_guest": 0.33}, "lowest_empty_level": {"over_the_film's_valence_edge_eV": 1.06, "share_on_the_guest": 0.48}, "atoms_within_3.6_Å_of_the_guest_xyz": "O -0.32 -1.11 1.37; N 1.75 -0.48 -0.31; O -0.38 0.01 -1.83; Si 2.45 0.22 -1.70; Si 0.27 -0.94 -2.98; Si 2.81 -1.17 0.86; N -3.05 0.57 -0.91; N -1.42 2.98 -0.09; O 2.43 -0.38 2.22; N 2.18 1.98 -1.60; O 0.40 -2.41 -2.29; Si -0.69 -2.40 2.33; O 1.80 2.82 0.95"}, "cell 3": {"from_its_crystal_eV": 2.69, "charge_correction_in_that_eV": 0.27, "film's_bonds_changed": "none", "neighbours_Å": "N 1.91, N 2.10, Si 2.73, Si 2.81", "guest's_Bader_charge_e": 0.69, "cell's_moment_μB": 1.0, "guest's_Hirshfeld_moment_μB": 0.38, "highest_filled_level": {"over_the_film's_valence_edge_eV": 0.64, "share_on_the_guest": 0.37}, "lowest_empty_level": {"over_the_film's_valence_edge_eV": 1.95, "share_on_the_guest": 0.38}, "atoms_within_3.6_Å_of_the_guest_xyz": "N -1.90 -0.18 -0.17; N 0.23 1.24 1.68; Si -0.43 2.29 -1.43; Si -2.08 -0.29 -1.87; Si 0.69 -2.42 1.27; O -0.77 -2.00 1.84; N 1.21 2.47 -0.70; N 0.76 -2.79 -0.45; Si 0.87 0.08 2.86; N -1.29 1.15 -2.45; Si 1.11 2.61 1.03; O -1.42 2.70 -0.19; N 1.67 -1.38 2.31; Si -3.09 0.17 0.96; Si 0.13 -2.59 -2.00; N -1.43 -1.86 -2.37; Si -1.23 1.58 2.83"}}}, "+2": {"mean_from_its_crystal_eV": {"r²SCAN": 3.32, "r²SCAN+rVV10": 3.07, "PBEsol": 2.77}, "mean_from_the_free_atom_eV": {"r²SCAN": -0.56, "r²SCAN+rVV10": -0.99, "PBEsol": -1.38, "HSE06": -0.73, "DD-PBE0": -0.81}, "r²SCAN_lowest_sites": {"cell 1": {"from_its_crystal_eV": 3.81, "charge_correction_in_that_eV": 1.1, "film's_bonds_changed": "none", "neighbours_Å": "O 2.09, N 2.19, O 2.29, N 2.31", "guest's_Bader_charge_e": 1.32, "cell's_moment_μB": 0, "lowest_empty_level": {"over_the_film's_valence_edge_eV": 2.35, "share_on_the_guest": 0.55}, "atoms_within_3.6_Å_of_the_guest_xyz": "O -0.09 -1.61 1.33; N -2.13 0.40 0.30; O -0.44 2.20 0.47; N -1.24 -1.62 -1.08; O 1.43 -1.27 -2.09; Si -1.35 -2.47 0.56; Si -2.54 -0.40 -1.27; Si -2.12 2.16 0.32; N -1.80 0.50 -2.49; Si 0.00 -1.93 -2.54; Si 0.29 2.96 1.76; Si 0.73 -2.19 2.71"}, "cell 2": {"from_its_crystal_eV": 2.71, "charge_correction_in_that_eV": 1.05, "film's_bonds_changed": {"broken": {"Si–O": 1}}, "neighbours_Å": "O 1.79", "guest's_Bader_charge_e": 1.34, "cell's_moment_μB": 0, "lowest_empty_level": {"over_the_film's_valence_edge_eV": 2.04, "share_on_the_guest": 0.61}, "atoms_within_3.6_Å_of_the_guest_xyz": "O 0.60 -0.26 -1.66; N -2.42 0.11 -0.67; N -0.78 2.47 0.17; O 1.02 -1.87 1.48; Si -2.35 1.80 -0.29; Si 1.10 -1.39 -2.74; Si -3.21 -0.79 0.70; N -2.30 -1.30 2.11; O 2.43 2.26 1.16; Si 2.70 -1.80 1.36; O 1.08 -2.78 -1.87; N 2.96 1.46 -1.35; N 3.45 -1.02 0.03"}, "cell 3": {"from_its_crystal_eV": 3.45, "charge_correction_in_that_eV": 1.07, "film's_bonds_changed": "none", "neighbours_Å": "N 1.84, N 2.04", "guest's_Bader_charge_e": 1.16, "cell's_moment_μB": 0, "lowest_empty_level": {"over_the_film's_valence_edge_eV": 1.16, "share_on_the_guest": 0.44}, "atoms_within_3.6_Å_of_the_guest_xyz": "N -1.82 -0.01 -0.26; N 0.26 1.24 1.60; O -0.67 -1.82 1.64; Si -1.99 -0.18 -1.97; N 1.20 2.47 -0.78; Si 0.79 -2.45 1.26; N 0.85 -2.73 -0.47; Si 0.92 0.12 2.83; Si -0.40 2.51 -1.55; Si 1.13 2.64 0.97; N -1.16 1.26 -2.50; O -1.39 2.77 -0.27; N 1.72 -1.34 2.24; Si -3.05 0.29 0.89; Si 0.22 -2.50 -2.03; N -1.35 -1.75 -2.41; Si -1.19 1.65 2.79"}}}}, "charges_with_no_value": {"+3": "In r²SCAN a hole lies in the film, or in a new bond between its anions, in most or all of the cells."}, "doubts": ["Some of these results are doubtful; see the notes after them."], "notes_on_the_results": {"doubts": ["No lower charge than the stablest was tried.", "At charge 0 in cell 3, the guest binds to or undoes a flaw of the cell's own (N with 2 bonds), which may hold some of the charge, and may be rarer in a real film.", "At charge +1 in cell 2, the guest binds to or undoes a flaw of the cell's own (Si with 5 bonds), which may hold some of the charge, and may be rarer in a real film.", "At charge +1 in cell 3, the guest binds to or undoes a flaw of the cell's own (N with 2 bonds), which may hold some of the charge, and may be rarer in a real film.", "At charge +2 in cell 2, the guest binds to or undoes a flaw of the cell's own (Si with 5 bonds), which may hold some of the charge, and may be rarer in a real film.", "At charge +2 in cell 3, the guest binds to or undoes a flaw of the cell's own (N with 2 bonds), which may hold some of the charge, and may be rarer in a real film."]}, "run_times": ["the guest's starting places, by geometry alone, 3 runs: 18 to 38 s each on 4 vCPUs (Intel Xeon).", "relaxations with a learned potential, and not DFT, 24 runs (111 atoms): 5 to 28 s each on one shared H100.", "relaxations at each charge, in r²SCAN at the searches' cutoff, in our DFT code, 3 runs (111 atoms): 1,454 to 2,345 s each on 8 vCPUs (AMD EPYC 9755).", "relaxations at each charge, in r²SCAN at the searches' cutoff, in our DFT code, 4 runs (111 atoms): 55 to 474 s each on 4 vCPUs (AMD EPYC 9755).", "single points in r²SCAN, then r²SCAN+rVV10, then PBEsol, with the search for lower states, in our DFT code, 12 runs (110 to 111 atoms): 54 to 1,165 s each on 8 vCPUs (AMD EPYC, AMD EPYC 9755, Intel Xeon).", "single points in HSE06, then DD-PBE0, with the search for lower states, in our DFT code, 3 runs (110 atoms): 12 to 15 s each on one H200.", "relaxations of the film with the guest taken out, in r²SCAN at the searches' cutoff, in our DFT code, 3 runs (110 atoms): 169 to 186 s each on 4 vCPUs (AMD EPYC 9755).", "single points in r²SCAN, with the search for lower states, in our DFT code, 2 runs (110 atoms): 52 to 148 s each on 8 vCPUs (Intel Xeon, Intel Xeon 6975P-C).", "single points in HSE06, then DD-PBE0, with the search for lower states, in our DFT code, 9 runs (111 atoms): 15 to 34 s each on one H100.", "the free atom in r²SCAN, in our DFT code (1 atoms): 193 s on 8 vCPUs (AMD EPYC).", "the free atom in r²SCAN+rVV10, in our DFT code (1 atoms): 156 s on 8 vCPUs (AMD EPYC).", "the free atom in PBEsol, in our DFT code (1 atoms): 48 s on 8 vCPUs (AMD EPYC).", "the free atom in HSE06, in our DFT code (1 atoms): 116 s on 8 vCPUs (AMD EPYC).", "the free atom in DD-PBE0, in our DFT code (1 atoms): 107 s on 8 vCPUs (AMD EPYC).", "the guest's own crystal, relaxed in r²SCAN, in our DFT code (2 atoms): 9 s on 8 vCPUs (AMD EPYC).", "the guest's own crystal, relaxed in r²SCAN+rVV10, in our DFT code (2 atoms): 16 s on 8 vCPUs (AMD EPYC).", "the guest's own crystal, relaxed in PBEsol, in our DFT code (2 atoms): 8 s on 8 vCPUs (AMD EPYC)."]}